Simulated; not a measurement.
{"formula": "Ca2ZnSi2O7", "space_group": "P-42_1m", "property": "relaxed structure and ground state", "method": {"name": "revPBE", "program": "dft", "in_general": "The crystal is relaxed with density functional theory in a plane-wave PAW code, using revPBE, a GGA functional, with spin. DFT starts from a learned potential's guess (PET-MAD or PET-OMat) where that lies near the starting structure, and from the starting structure too where the guess goes far. A few collinear magnetic orders are tried wherever a moment survives, and the relaxation keeps the starting symmetry unless such an order lowers it. All this is at 0 K, for perfectly ordered crystals, without zero-point energy, spin–orbit coupling, a Hubbard U or long-range dispersion forces."}, "structure": {"cell": {"a": 7.966, "c": 5.115}, "sites": [["Ca", "4e", 0.172, 0.672, 0.5004], ["Zn", "2a", 0, 0, 0], ["Si", "4e", 0.3594, 0.8594, 0.0662], ["O", "2c", 0, 0.5, 0.8172], ["O", "4e", 0.3567, 0.8567, 0.7506], ["O", "8f", 0.0825, 0.1864, 0.7806]], "relaxed_in": "revPBE", "starting_structure": "a measured one from the Crystallography Open Database", "before_relaxation": {"space_group": "P-42_1m", "cell": {"a": 7.828, "c": 5.014}, "sites": [["Ca", "4e", 0.1678, 0.6678, 0.4939], ["Zn", "2a", 0, 0, 0], ["Si", "4e", 0.3607, 0.8607, 0.0606], ["O", "2c", 0, 0.5, 0.8229], ["O", "4e", 0.36, 0.86, 0.7449], ["O", "8f", 0.0818, 0.1885, 0.7847]]}}, "values": {"volume_Å3_per_atom": 13.52, "density_g_per_cm3": 3.21, "formation_energy_eV_per_atom": -2.598, "band_gap_eV": 4.13, "least_direct_gap_eV": 4.43, "magnetic_order": "none"}, "measured": ["Measured at an unlisted temperature: a = 7.828 Å and c = 5.014 Å (Louisnathan, Zeitschrift für Kristallographie 130, 427, 1969; COD 9008187). The relaxed volume is 5.6% larger. In the measured cell, the relaxed fractional coordinates put every atom within 0.06 Å of its measured place."], "notes_on_the_results": {"notes": ["Relaxed Ca₂ZnSi₂O₇: space group P-42_1m, 24 atoms in the primitive cell, 13.52 Å³ per atom, 3.21 g/cm³", "Neighbours: Ca has 8 O at 2.43 to 2.83 Å. Zn has 4 O at 1.97 Å [ZnO₄ tetrahedron]. Si has 4 O (1 at 1.61, 2 at 1.65 and 1 at 1.69 Å) [SiO₄ tetrahedron, angles 102 to 118°]. O1 has 2 Si at 1.69 Å (139° apart) and 2 Ca at 2.53 Å. O2 has 1 Si at 1.61 Å and 3 Ca (1 at 2.44 and 2 at 2.83 Å). O3 has 1 Si at 1.65 Å, 1 Zn at 1.97 Å (Si–O–Zn 117°) and 2 Ca at 2.43 and 2.73 Å. The shortest Ca–Si distance is 3.06 Å, Zn–Si 3.09 Å, Si–Si 3.17 Å, Ca–Ca 3.87 Å and Ca–Zn 3.90 Å.", "Formation energy: −2.598 eV per atom, from fcc Ca (space group Fm-3m), hcp Zn (space group P6_3/mmc), Si (space group Fd-3m) and O₂ molecules.", "Magnetism: no moments survive from a start with parallel spins.", "Band gap (revPBE): 4.13 eV, indirect, from Z to Γ. The least direct gap is 4.43 eV, at Γ."]}, "run_times": {"this_calculation": ["The learned potential PET-MAD, first guess at the structure, which DFT may not use (24 atoms): 10 s on 4 vCPUs (Intel Xeon).", "revPBE single point, 2 runs (24 atoms): 26 s (45 k-points, spin-polarised) and 26 s (128 k-points) on 4 vCPUs (Intel Xeon).", "revPBE relaxation (24 atoms, 45 k-points, 7 steps): 27 s on 4 vCPUs (Intel Xeon).", "revPBE single point with band energies, 3 runs (24 atoms, 24 k-points): from 11 s (bands at 7 k-points) to 33 s (bands at 38 k-points) on 4 vCPUs (Intel Xeon), summing to 62 s.", "Together these used 10 vCPU-minutes."]}}